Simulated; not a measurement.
{"series": "Wet etching of InCl₂(H₂O)–SbH₂, with 3 further water molecules", "what_changes": "the etchant", "about": "These values are gathered from the members' own records, and the series may have further members that aren't given here. A pair of members is compared in the methods that have both. The methods disagree on it if two put it in opposite orders, each by more than any stated margin, and it's otherwise too close to tell if one is within that margin. Signs are counted likewise. A percentage is null where the mean size is within the margin. Agreement between methods doesn't show that they're right.", "quantities": [{"quantity": "the free-energy barrier at 25 °C, in kJ/mol, as the largest rise from the separate reactants, their complex or an intermediate", "methods_and_checks": ["Each cluster is a free molecule, whose name gives the bond that breaks after a dash, or as atoms 1 and 2 of its SMILES, and one step's rate isn't a film's etch rate. The functionals' values are def2-TZVPD single points by PySCF 2.15.1, in SMD water unless another continuum is named, on B3LYP-D4's structures, which a learned potential proposed, and with B3LYP-D4's vibrations. Any CCSD(T) is Psi4 1.11's DLPNO, with MP2's correction to the basis limit and ωB97M-V's solvation. The separate reactants are the cluster alone, and the etchant with its waters, each at 1 mol/L but for water, which is pure. Every method's barrier is along the path whose top is the lowest found by ωB97M-V, though it may start from a minimum beside that path, and every method's highest free energy is on that same path, which needn't be the lowest by the other methods. These calculations missed their check against measurements. ωB97M-V's barriers are 13 kJ/mol (17%) off on average for molecules in water, and order 49 of 53 clearly different pairs rightly, but its differences are about as far off as the measured ones are large. Against films' etch rates it's 27 kJ/mol (30%) off for Si, Ge and their compounds, and 44 (54%) too low for metals' oxides. It orders only 24 of 35 clear pairs of films rightly, and wrongly makes nitride faster than silica in dilute HF, and Ge slower than Si in H₂O₂.", "A metal starts with at most four neighbours here, fewer than it has in many solids, and so may react far more easily than its film. Its levels include its uptake of water, which is taken to be fast, so they aren't like for like with a nonmetal's. It can take up only the case's own few waters, which it shares with any second metal, so it may still have too few.", {"for": ["OH⁻", "H₃O⁺ (hydrolysis)"], "about": "Water's own path also runs in such a bath, so a barrier above water's doesn't mean that this etchant slows the step."}, {"for": ["HCl", "HBr"], "about": "The etchant's parts start together, and the cost of bringing them together from a dilute bath is left out."}, {"for": ["H₂O₂, as an oxidant"], "about": "In our oxidations by peroxides, ωB97M-V is on average 14 kJ/mol (about 12% of the barrier) above CCSD(T) at 100 highest saddles whose O–O is over 1.7 Å, by up to 49, but on average level with it at 292 shorter ones. So a barrier with a long O–O is probably too high, and its choice between two mechanisms with unlike O–O lengths is unreliable."}, {"for": ["H₂O₂, as an oxidant", "Br₂, as an oxidant"], "about": "The products' complex is the lowest oxidised form that was found, which may lie further steps beyond the last saddle."}], "members": [{"member": "water", "note": "Hydrolysis.", "ωB97M-V": 123.1, "PBE0-D3(BJ)": 113.8, "r²SCAN-D4": 111.8, "LC-ωPBE-D3(BJ)": 100.7, "ωB97M-V in C-PCM": 134.5}, {"member": "OH⁻", "note": "Hydrolysis.", "ωB97M-V": 121.6, "PBE0-D3(BJ)": 127.8, "r²SCAN-D4": 111.8, "LC-ωPBE-D3(BJ)": 120.6, "ωB97M-V in C-PCM": 109.0}, {"member": "H₃O⁺ (hydrolysis)", "note": "Hydrolysis.", "ωB97M-V": 102.9, "PBE0-D3(BJ)": 100.3, "r²SCAN-D4": 96.9, "LC-ωPBE-D3(BJ)": 87.3, "ωB97M-V in C-PCM": 114.6}, {"member": "HF", "note": "Binding first. Its record lists a doubt.", "ωB97M-V": 100.6, "PBE0-D3(BJ)": 95.5, "r²SCAN-D4": 92.9, "LC-ωPBE-D3(BJ)": 81.7}, {"member": "H₃PO₄", "note": "Binding first.", "ωB97M-V": 100.0, "PBE0-D3(BJ)": 100.0, "r²SCAN-D4": 99.0, "LC-ωPBE-D3(BJ)": 84.6, "ωB97M-V in C-PCM": 116.3}, {"member": "HCl", "note": "Binding first. Its zero leaves out the coming together of Cl⁻ and H₃O⁺ from a dilute bath, whose free energy is +22 kJ/mol by ωB97M-V at 1 mol/L, from three waters round each.", "ωB97M-V": 79.6, "PBE0-D3(BJ)": 78.3, "r²SCAN-D4": 78.2, "LC-ωPBE-D3(BJ)": 63.5, "ωB97M-V in C-PCM": 94.5}, {"member": "HBr", "note": "Binding first. Its zero leaves out the coming together of Br⁻ and H₃O⁺ from a dilute bath, whose free energy is +25 kJ/mol by ωB97M-V at 1 mol/L, from three waters round each.", "ωB97M-V": 81.3, "PBE0-D3(BJ)": 81.5, "r²SCAN-D4": 81.2, "LC-ωPBE-D3(BJ)": 65.9, "ωB97M-V in C-PCM": 87.7}, {"member": "H₂O₂, as an oxidant", "note": "Oxidation in several steps. Its record lists a doubt.", "ωB97M-V": 120.0, "LC-ωPBE-D3(BJ)": 141.0, "ωB97M-V in C-PCM": 112.3}, {"member": "Br₂, as an oxidant", "note": "Oxidation in several steps. Its record lists a doubt.", "ωB97M-V": 18.8, "PBE0-D3(BJ)": 17.9, "LC-ωPBE-D3(BJ)": 21.5, "ωB97M-V in C-PCM": 26.6}]}, {"quantity": "the path's highest free energy above the separate reactants at 25 °C, in kJ/mol", "methods_and_checks": ["Each cluster is a free molecule, whose name gives the bond that breaks after a dash, or as atoms 1 and 2 of its SMILES, and one step's rate isn't a film's etch rate. The functionals' values are def2-TZVPD single points by PySCF 2.15.1, in SMD water unless another continuum is named, on B3LYP-D4's structures, which a learned potential proposed, and with B3LYP-D4's vibrations. Any CCSD(T) is Psi4 1.11's DLPNO, with MP2's correction to the basis limit and ωB97M-V's solvation. The separate reactants are the cluster alone, and the etchant with its waters, each at 1 mol/L but for water, which is pure. Every method's barrier is along the path whose top is the lowest found by ωB97M-V, though it may start from a minimum beside that path, and every method's highest free energy is on that same path, which needn't be the lowest by the other methods. These calculations missed their check against measurements. ωB97M-V's barriers are 13 kJ/mol (17%) off on average for molecules in water, and order 49 of 53 clearly different pairs rightly, but its differences are about as far off as the measured ones are large. Against films' etch rates it's 27 kJ/mol (30%) off for Si, Ge and their compounds, and 44 (54%) too low for metals' oxides. It orders only 24 of 35 clear pairs of films rightly, and wrongly makes nitride faster than silica in dilute HF, and Ge slower than Si in H₂O₂.", "A metal starts with at most four neighbours here, fewer than it has in many solids, and so may react far more easily than its film. Its levels include its uptake of water, which is taken to be fast, so they aren't like for like with a nonmetal's. It can take up only the case's own few waters, which it shares with any second metal, so it may still have too few.", {"for": ["OH⁻", "H₃O⁺ (hydrolysis)"], "about": "Water's own path also runs in such a bath, so a barrier above water's doesn't mean that this etchant slows the step."}, {"for": ["HCl", "HBr"], "about": "The etchant's parts start together, and the cost of bringing them together from a dilute bath is left out."}, {"for": ["H₂O₂, as an oxidant"], "about": "In our oxidations by peroxides, ωB97M-V is on average 14 kJ/mol (about 12% of the barrier) above CCSD(T) at 100 highest saddles whose O–O is over 1.7 Å, by up to 49, but on average level with it at 292 shorter ones. So a barrier with a long O–O is probably too high, and its choice between two mechanisms with unlike O–O lengths is unreliable."}, {"for": ["H₂O₂, as an oxidant", "Br₂, as an oxidant"], "about": "The products' complex is the lowest oxidised form that was found, which may lie further steps beyond the last saddle."}], "members": [{"member": "water", "ωB97M-V": 123.1, "PBE0-D3(BJ)": 111.0, "r²SCAN-D4": 109.6, "LC-ωPBE-D3(BJ)": 100.7, "ωB97M-V in C-PCM": 134.5}, {"member": "OH⁻", "ωB97M-V": 84.9, "PBE0-D3(BJ)": 91.1, "r²SCAN-D4": 74.7, "LC-ωPBE-D3(BJ)": 84.8, "ωB97M-V in C-PCM": 53.7}, {"member": "H₃O⁺ (hydrolysis)", "ωB97M-V": 102.9, "PBE0-D3(BJ)": 100.3, "r²SCAN-D4": 96.9, "LC-ωPBE-D3(BJ)": 87.3, "ωB97M-V in C-PCM": 114.6}, {"member": "HF", "ωB97M-V": 100.6, "PBE0-D3(BJ)": 95.5, "r²SCAN-D4": 92.9, "LC-ωPBE-D3(BJ)": 81.7}, {"member": "H₃PO₄", "ωB97M-V": 93.4, "PBE0-D3(BJ)": 82.8, "r²SCAN-D4": 83.9, "ωB97M-V in C-PCM": 103.6}, {"member": "HCl", "ωB97M-V": 68.7, "PBE0-D3(BJ)": 60.8, "r²SCAN-D4": 66.9, "LC-ωPBE-D3(BJ)": 49.5, "ωB97M-V in C-PCM": 82.9}, {"member": "HBr", "ωB97M-V": 70.2, "PBE0-D3(BJ)": 61.1, "r²SCAN-D4": 67.8, "LC-ωPBE-D3(BJ)": 50.6, "ωB97M-V in C-PCM": 82.3}, {"member": "H₂O₂, as an oxidant", "ωB97M-V": 120.0, "LC-ωPBE-D3(BJ)": 141.0, "ωB97M-V in C-PCM": 112.3}, {"member": "Br₂, as an oxidant", "ωB97M-V": 18.8, "PBE0-D3(BJ)": 16.6, "LC-ωPBE-D3(BJ)": 16.3, "ωB97M-V in C-PCM": 11.7}]}, {"quantity": "the free energy of the whole reaction with the neutral reagent, between separate molecules with no explicit water at 25 °C, in kJ/mol", "methods_and_checks": ["Each cluster is a free molecule, whose name gives the bond that breaks after a dash, or as atoms 1 and 2 of its SMILES, and one step's rate isn't a film's etch rate. The functionals' values are def2-TZVPD single points by PySCF 2.15.1, in SMD water unless another continuum is named, on B3LYP-D4's structures, which a learned potential proposed, and with B3LYP-D4's vibrations. Any CCSD(T) is Psi4 1.11's DLPNO, with MP2's correction to the basis limit and ωB97M-V's solvation. The separate reactants are the cluster alone, and the etchant with its waters, each at 1 mol/L but for water, which is pure.", "Against eight measured equilibria, ωB97M-V's net reactions are 28 kJ/mol (109%) too favourable for the four in which HF replaces a borate's OH, and 6 (47%) off on average for the rest.", {"for": ["HF"], "about": "Against the NBS tables (Wagman et al., J. Phys. Chem. Ref. Data 11, Suppl. 2, 1982), ωB97M-V in SMD hydrates a lone HF 14 kJ/mol (43%) too weakly, and a water 4 kJ/mol (16%) too strongly, which by itself makes the side with HF too high."}], "members": [{"member": "water", "ωB97M-V": 65.5, "PBE0-D3(BJ)": 79.1, "r²SCAN-D4": 67.6, "LC-ωPBE-D3(BJ)": 59.5, "CCSD(T)": 64.9, "ωB97M-V in C-PCM": 66.0}, {"member": "HF", "ωB97M-V": 29.6, "PBE0-D3(BJ)": 44.8, "r²SCAN-D4": 30.9, "LC-ωPBE-D3(BJ)": 21.3, "CCSD(T)": 32.3, "ωB97M-V in C-PCM": 33.8}, {"member": "H₃PO₄", "ωB97M-V": 25.7, "PBE0-D3(BJ)": 36.9, "r²SCAN-D4": 28.3, "LC-ωPBE-D3(BJ)": 16.3, "CCSD(T)": 24.3, "ωB97M-V in C-PCM": 25.0}, {"member": "HCl", "ωB97M-V": -15.7, "PBE0-D3(BJ)": -6.0, "r²SCAN-D4": -12.3, "LC-ωPBE-D3(BJ)": -20.3, "CCSD(T)": -16.0, "ωB97M-V in C-PCM": -14.1}, {"member": "HBr", "ωB97M-V": -29.2, "PBE0-D3(BJ)": -21.3, "r²SCAN-D4": -25.9, "LC-ωPBE-D3(BJ)": -33.9, "CCSD(T)": -30.1, "ωB97M-V in C-PCM": -28.1}, {"member": "H₂O₂, as an oxidant", "note": "The form of [OH2]->[In]([Cl])([Cl])[O][SbH2] that is used has OH(In) and OH(In)(Sb) in place of the named form's O(In)(Sb) and OH₂(In), since none was found that is clearly lower by ωB97M-V.", "ωB97M-V": -281.0, "PBE0-D3(BJ)": -260.1, "r²SCAN-D4": -270.6, "LC-ωPBE-D3(BJ)": -289.7, "CCSD(T)": -294.3, "ωB97M-V in C-PCM": -264.0}, {"member": "Br₂, as an oxidant", "ωB97M-V": -216.4, "PBE0-D3(BJ)": -208.0, "r²SCAN-D4": -214.4, "LC-ωPBE-D3(BJ)": -224.7, "CCSD(T)": -216.2, "ωB97M-V in C-PCM": -205.5}], "agreement": {"margin": 4.0, "all methods": {"on_each_member's_sign": {"agree": 7, "disagree": 0}, "on_each_pair's_order": {"agree": 20, "disagree": 0, "too_close_to_tell": 1}}, "PBE0-D3(BJ) against ωB97M-V": {"on_each_member's_sign": {"agree": 7, "disagree": 0}, "on_each_pair's_order": {"agree": 20, "disagree": 0, "too_close_to_tell": 1}, "mean_difference": 12.4, "mean_absolute_difference_as_percent_of_the_mean_size": 13.1, "mean_absolute_difference_in_changes_between_members_as_percent_of_their_mean_size": 3.6}, "r²SCAN-D4 against ωB97M-V": {"on_each_member's_sign": {"agree": 7, "disagree": 0}, "on_each_pair's_order": {"agree": 20, "disagree": 0, "too_close_to_tell": 1}, "mean_difference": 3.59, "mean_absolute_difference_as_percent_of_the_mean_size": 3.8, "mean_absolute_difference_in_changes_between_members_as_percent_of_their_mean_size": 2.0}, "LC-ωPBE-D3(BJ) against ωB97M-V": {"on_each_member's_sign": {"agree": 7, "disagree": 0}, "on_each_pair's_order": {"agree": 20, "disagree": 0, "too_close_to_tell": 1}, "mean_difference": -7.14, "mean_absolute_difference_as_percent_of_the_mean_size": 7.5, "mean_absolute_difference_in_changes_between_members_as_percent_of_their_mean_size": 1.6}, "CCSD(T) against ωB97M-V": {"on_each_member's_sign": {"agree": 7, "disagree": 0}, "on_each_pair's_order": {"agree": 20, "disagree": 0, "too_close_to_tell": 1}, "mean_difference": -1.94, "mean_absolute_difference_as_percent_of_the_mean_size": 2.9, "mean_absolute_difference_in_changes_between_members_as_percent_of_their_mean_size": 3.3}, "ωB97M-V in C-PCM against ωB97M-V": {"on_each_member's_sign": {"agree": 7, "disagree": 0}, "on_each_pair's_order": {"agree": 20, "disagree": 0, "too_close_to_tell": 1}, "mean_difference": 4.94, "mean_absolute_difference_as_percent_of_the_mean_size": 5.4, "mean_absolute_difference_in_changes_between_members_as_percent_of_their_mean_size": 4.9}}}]}